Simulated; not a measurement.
{"formula": "AcRuOsSi2", "space_group": "I-4m2", "property": "electric field gradients and quadrupole couplings", "method": {"name": "r²SCAN", "program": "dft", "known_error": "These runs use's own PAW data, which differ from the ground state's."}, "notes": ["The gradients are for atoms at rest. Vzz is the tensor's principal value of largest size. A coupling is the size of eQVzz/h, for the isotope's tabulated quadrupole moment Q (Stone, IAEA, INDC(NDS)-0833, 2021).", "Spin–orbit coupling is left out, which can move the gradients at and beside Os. In our tests it moved some heavy elements' by next to nothing, and Bi's in Bi₂Se₃ by over half.", "We haven't compared a gradient at Ac and Os with measurement, so the known error doesn't cover it."], "caution": "Some of these results are doubtful; see the notes after them.", "structure": {"cell": {"a": 4.267, "c": 10.445}, "sites": [["Ac", "2a", 0, 0, 0], ["Ru", "2c", 0, 0.5, 0.25], ["Os", "2d", 0, 0.5, 0.75], ["Si", "4e", 0, 0, 0.3519]], "relaxed_in": "r²SCAN", "starting_structure": "a calculated one from the Alexandria database"}, "values": {"sites": {"Ac": {"Vzz_1e21_V_per_m2": -47.2, "asymmetry": 0.0}, "Ru": {"Vzz_1e21_V_per_m2": 6.32, "asymmetry": 0.0, "isotope": "101Ru", "quadrupole_coupling_size_MHz": 70.3, "highest_NQR_line_MHz": 21.1}, "Os": {"Vzz_1e21_V_per_m2": 19.7, "asymmetry": 0.0, "Vzz_axis": "along c", "isotope": "189Os", "quadrupole_coupling_size_MHz": 409, "highest_NQR_line_MHz": 204}, "Si": {"Vzz_1e21_V_per_m2": 3.5, "asymmetry": 0.3}}}, "ground_state": {"method": "r²SCAN", "program": "dft", "energy_above_hull_meV_per_atom": 0, "magnetic_order": "none"}, "notes_on_the_results": {"notes": ["By Löwdin's projections in the DFT code, Os's d orbitals hold 7.23 electrons, and dxy + dx²−y² − (dxz + dyz)/2 − dz² is −0.20, with z along the axis of Vzz. These counts move charge from anions to cations, so they compare only between sites with like neighbours, and to about 0.03 electron. A positive imbalance makes Vzz more positive, but uneven p orbitals, which aren't counted, often outweigh it.", "At Ac, Ru and Si, a coarser mesh of k-points may change the gradient by up to a quarter, or by 0.04 × 10²¹ V/m² where it is small."]}, "run_times": {"this_property": ["r²SCAN single point with electric field gradients (5 atoms, 4,096 k-points): 37 s on 4 vCPUs (Intel Xeon).", "r²SCAN single point with electric field gradients on a coarser k-mesh as a check (5 atoms, 1,944 k-points): 17 s on 4 vCPUs (Intel Xeon).", "r²SCAN single point (5 atoms, 972 k-points): 12 s on 4 vCPUs (AMD EPYC).", "Together these used 4.4 vCPU-minutes."]}}